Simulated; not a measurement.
{"material": "amorphous Zr₀.₇Y₀.₃O₁.₈₅ on Ge", "family": "amorphous insulators on silicon, germanium and other cubic channels", "design": {"channel": "Ge", "host": "Zr", "guest": "Y", "share": 0.3, "nitrogen": 0}, "what": "one cell of amorphous Zr₀.₇Y₀.₃O₁.₈₅", "formula": "Y10Zr24O63", "method": "Quenched from the melt with the learned potential PET-MAD, which also gave the vibrations, and relaxed with its cell in r²SCAN (our DFT code). The gap with vibrations is from one snapshot, so its difference from the gap at rest is noisy. A gap is at Γ. It passes over one filled level for every 20 anions, and up to as many empty ones that are spread over fewer than ten atoms. The optical permittivity is from r²SCAN in VASP.", "check_against_measurements": {"summary": "This method failed its check, against internal photoemission from one group on 12 channels and photoemission from seven groups on silicon. Between channels, a change in the insulator's conduction edge over the channel's valence edge was 0.68 eV off (root mean square), where 0.5 was allowed and predicting no change gives 0.70. A change of insulator was 0.69 eV off for electrons, against 0.64, and 0.87 for holes, against 0.92. Without silica, both were about twice as far off as predicting no change. Against internal photoemission, the conduction edges of insulators other than silica lay 0.5 eV too low on silicon, on average, and 0.5 eV too high on germanium. Barriers for holes were 0.7 eV too high on average, and Al₂O₃'s and HfO₂'s on silicon 0.9 to 2.3 eV too high. Nine of the alloy channels weren't compared, SiGe among them. The channel's gap, which the barrier for electrons subtracts, is unchecked, as are the density, the permittivity and the bonds.", "properties": {}}, "caveats": ["By our own rule, a cell is partly crystallised if its cations' strongest Bragg peak is over half a perfect crystal's. Glassy ones have 0.15 to 0.4 of it, and some lie between.", "The hybrid's gaps of these glasses can miss those of real films by about 2 eV either way. Silica's is 9.9 eV against a measured 8.9 (Afanas'ev and Stesmans, 2000)."], "quench_ps": 13.8, "partly_crystallised": true, "density_g_cm3": 5.044, "optical_permittivity_zz": 4.091, "gap_ev": {"r2scan": 4.455, "hse06": 5.519, "dielectric_dependent_pbe0": 6.234, "dielectric_dependent_pbe0_with_vibrations": 6.207}, "cations": {"Y": {"anions_around": 6.7, "median_bond_angstrom": 2.296}, "Zr": {"anions_around": 6.333, "median_bond_angstrom": 2.116}}, "largest_force_left_ev_angstrom": 0.038, "structure_from_learned_potential": {"lattice_angstrom": [[11.09, 0.0, 0.0], [0.0, 11.09, 0.0], [0.0, 0.0, 11.09]], "sites_fractional": [["O", 0.3092, 0.2063, 0.9284], ["Y", 0.0421, 0.3597, 0.8284], ["O", 0.7402, 0.2289, 0.9987], ["O", 0.2124, 0.6808, 0.9361], ["Zr", 0.2778, 0.5624, 0.6274], ["O", 0.933, 0.5693, 0.7865], ["O", 0.399, 0.5837, 0.0273], ["Zr", 0.1708, 0.9086, 0.1627], ["O", 0.0989, 0.7694, 0.2634], ["O", 0.77, 0.1016, 0.1981], ["O", 0.9007, 0.0333, 0.9601], ["O", 0.8516, 0.7599, 0.9318], ["O", 0.1234, 0.6467, 0.6962], ["O", 0.6887, 0.0257, 0.8055], ["Y", 0.7175, 0.0629, 0.4017], ["Zr", 0.8861, 0.2331, 0.1405], ["O", 0.4774, 0.975, 0.7467], ["O", 0.1969, 0.0265, 0.0078], ["Zr", 0.0481, 0.1003, 0.3685], ["O", 0.8393, 0.384, 0.2196], ["O", 0.8375, 0.3324, 0.8049], ["O", 0.6787, 0.4947, 0.7565], ["Zr", 0.6046, 0.1367, 0.1255], ["Zr", 0.037, 0.703, 0.8777], ["Zr", 0.3909, 0.6923, 0.8794], ["O", 0.5157, 0.3772, 0.9768], ["O", 0.103, 0.5004, 0.4946], ["O", 0.557, 0.0467, 0.2732], ["O", 0.0598, 0.5064, 0.2405], ["O", 0.7932, 0.6833, 0.6354], ["O", 0.3662, 0.4294, 0.5261], ["O", 0.3363, 0.8676, 0.2301], ["Zr", 0.0649, 0.9969, 0.8738], ["Y", 0.3813, 0.0344, 0.3504], ["O", 0.547, 0.2924, 0.2079], ["O", 0.9812, 0.9673, 0.2268], ["Zr", 0.1467, 0.6197, 0.3573], ["O", 0.893, 0.4202, 0.5697], ["O", 0.8861, 0.1783, 0.3942], ["Zr", 0.6818, 0.3843, 0.9102], ["Zr", 0.9371, 0.8213, 0.3634], ["O", 0.594, 0.2841, 0.7677], ["O", 0.02, 0.5786, 0.0178], ["O", 0.7696, 0.1654, 0.6515], ["O", 0.0088, 0.1514, 0.785], ["Zr", 0.8656, 0.8895, 0.0768], ["Zr", 0.5893, 0.9155, 0.9121], ["O", 0.7743, 0.8679, 0.4223], ["O", 0.4039, 0.8665, 0.9404], ["O", 0.1947, 0.4111, 0.9489], ["Zr", 0.2772, 0.2711, 0.5578], ["Y", 0.5181, 0.3698, 0.4059], ["Zr", 0.1945, 0.5418, 0.0723], ["O", 0.6218, 0.2479, 0.5159], ["O", 0.6551, 0.4904, 0.506], ["Zr", 0.3449, 0.0414, 0.8741], ["O", 0.8649, 0.6218, 0.3991], ["Y", 0.419, 0.7064, 0.3159], ["Zr", 0.7513, 0.646, 0.8258], ["O", 0.5256, 0.5407, 0.2788], ["Y", 0.9767, 0.3709, 0.3859], ["O", 0.2926, 0.6665, 0.4682], ["Zr", 0.7307, 0.3581, 0.6298], ["Y", 0.8777, 0.5675, 0.1498], ["O", 0.5603, 0.0065, 0.5265], ["Zr", 0.458, 0.446, 0.1361], ["Y", 0.1873, 0.2337, 0.0849], ["O", 0.3187, 0.9269, 0.5075], ["Y", 0.1544, 0.8523, 0.6121], ["Zr", 0.4554, 0.8632, 0.5963], ["Zr", 0.5788, 0.1235, 0.6707], ["O", 0.0027, 0.2666, 0.0016], ["O", 0.3785, 0.2172, 0.4192], ["O", 0.3403, 0.755, 0.6961], ["O", 0.295, 0.3826, 0.159], ["Zr", 0.7078, 0.662, 0.4806], ["O", 0.0501, 0.8504, 0.014], ["O", 0.2788, 0.6063, 0.2307], ["Zr", 0.9668, 0.5907, 0.598], ["O", 0.0413, 0.7285, 0.4924], ["O", 0.5083, 0.0736, 0.9827], ["O", 0.2049, 0.0672, 0.2548], ["O", 0.3919, 0.5417, 0.7676], ["Y", 0.3835, 0.3494, 0.8238], ["O", 0.5876, 0.7379, 0.8431], ["O", 0.0447, 0.2403, 0.2326], ["O", 0.0377, 0.9531, 0.4699], ["O", 0.5414, 0.748, 0.4785], ["O", 0.1191, 0.2317, 0.4753], ["O", 0.0225, 0.8552, 0.7676], ["O", 0.8555, 0.7567, 0.1999], ["Zr", 0.8293, 0.1495, 0.8287], ["O", 0.3876, 0.1922, 0.6865], ["O", 0.208, 0.3856, 0.6992], ["O", 0.2139, 0.9925, 0.7599], ["O", 0.7459, 0.5373, 0.9861], ["O", 0.686, 0.9176, 0.0586]]}, "structure_after_r2scan": {"lattice_angstrom": [[11.072, 0.115, -0.065], [0.115, 11.396, -0.286], [-0.065, -0.286, 10.671]], "sites_fractional": [["O", 0.3014, 0.2164, 0.9588], ["Y", 0.0297, 0.408, 0.8567], ["O", 0.7434, 0.244, 0.9946], ["O", 0.2153, 0.7078, 0.933], ["Zr", 0.2654, 0.542, 0.635], ["O", 0.9209, 0.5757, 0.7714], ["O", 0.4047, 0.601, 0.0293], ["Zr", 0.1793, 0.9051, 0.1521], ["O", 0.1296, 0.7367, 0.2261], ["O", 0.7484, 0.1183, 0.1886], ["O", 0.9068, 0.0506, 0.9788], ["O", 0.8485, 0.7701, 0.9057], ["O", 0.1153, 0.6419, 0.6908], ["O", 0.692, 0.0364, 0.8092], ["Y", 0.7136, 0.0838, 0.3989], ["Zr", 0.8949, 0.2139, 0.1288], ["O", 0.4781, 0.9839, 0.7512], ["O", 0.2018, 0.0165, 0.0051], ["Zr", 0.0521, 0.0898, 0.3754], ["O", 0.8571, 0.3723, 0.2062], ["O", 0.8382, 0.3388, 0.8007], ["O", 0.6663, 0.4956, 0.7541], ["Zr", 0.5978, 0.1964, 0.1244], ["Zr", 0.0305, 0.7129, 0.8622], ["Zr", 0.3967, 0.7091, 0.8784], ["O", 0.5226, 0.3791, 0.0001], ["O", 0.0887, 0.4896, 0.4865], ["O", 0.5315, 0.1278, 0.2821], ["O", 0.0827, 0.4885, 0.2179], ["O", 0.7728, 0.6629, 0.6087], ["O", 0.3368, 0.3969, 0.5363], ["O", 0.3481, 0.8604, 0.2165], ["Zr", 0.0675, 0.9953, 0.8648], ["Y", 0.3925, 0.0169, 0.354], ["O", 0.5889, 0.3517, 0.2293], ["O", 0.989, 0.9563, 0.223], ["Zr", 0.1465, 0.6008, 0.3546], ["O", 0.8674, 0.4216, 0.5546], ["O", 0.8865, 0.1739, 0.3845], ["Zr", 0.6852, 0.3971, 0.9124], ["Zr", 0.9393, 0.8282, 0.3532], ["O", 0.5931, 0.2895, 0.7712], ["O", 0.0271, 0.5778, 0.9935], ["O", 0.7644, 0.1654, 0.6426], ["O", 0.9998, 0.1278, 0.7693], ["Zr", 0.8665, 0.8874, 0.068], ["Zr", 0.5903, 0.9308, 0.9173], ["O", 0.7961, 0.9092, 0.4035], ["O", 0.4121, 0.8797, 0.9449], ["O", 0.2215, 0.4347, 0.9853], ["Zr", 0.2519, 0.2524, 0.593], ["Y", 0.4729, 0.3131, 0.3972], ["Zr", 0.2061, 0.5914, 0.073], ["O", 0.6016, 0.2299, 0.52], ["O", 0.6166, 0.453, 0.4958], ["Zr", 0.343, 0.0572, 0.882], ["O", 0.8489, 0.5874, 0.3714], ["Y", 0.408, 0.7217, 0.3386], ["Zr", 0.7423, 0.6502, 0.8025], ["O", 0.5578, 0.5933, 0.2806], ["Y", 0.9685, 0.356, 0.3837], ["O", 0.281, 0.6456, 0.4803], ["Zr", 0.7138, 0.3502, 0.6244], ["Y", 0.8865, 0.557, 0.1492], ["O", 0.5583, 0.997, 0.5232], ["Zr", 0.4656, 0.4751, 0.1615], ["Y", 0.1932, 0.287, 0.1131], ["O", 0.3468, 0.8772, 0.4871], ["Y", 0.1714, 0.8337, 0.6027], ["Zr", 0.4797, 0.852, 0.611], ["Zr", 0.5728, 0.1233, 0.6765], ["O", 0.0078, 0.2844, 0.9977], ["O", 0.3491, 0.1746, 0.4593], ["O", 0.3455, 0.7605, 0.7007], ["O", 0.3538, 0.3512, 0.2209], ["Zr", 0.6761, 0.5994, 0.4381], ["O", 0.0451, 0.854, 0.0001], ["O", 0.3066, 0.5779, 0.2412], ["Zr", 0.9455, 0.5869, 0.5787], ["O", 0.0311, 0.7141, 0.4718], ["O", 0.5125, 0.0901, 0.9893], ["O", 0.2085, 0.044, 0.2737], ["O", 0.3832, 0.5415, 0.7748], ["Y", 0.3773, 0.358, 0.8535], ["O", 0.5841, 0.7582, 0.8129], ["O", 0.0531, 0.2196, 0.2329], ["O", 0.0636, 0.939, 0.4637], ["O", 0.5546, 0.7317, 0.4901], ["O", 0.1, 0.2249, 0.4949], ["O", 0.0291, 0.8544, 0.7496], ["O", 0.8741, 0.7519, 0.1856], ["Zr", 0.8334, 0.1573, 0.823], ["O", 0.3792, 0.1911, 0.725], ["O", 0.1908, 0.3875, 0.7267], ["O", 0.2184, 0.9959, 0.752], ["O", 0.7531, 0.5487, 0.9827], ["O", 0.6875, 0.8978, 0.063]]}, "run_times": ["r²SCAN and HSE06 on the channel's crystal in our DFT code (8 atoms): 44 s on 16 vCPUs (Intel Xeon).", "melt, quench and vibrations of the glass with PET-MAD, 6 runs (97 atoms): 1,928 to 1,986 s each on 4 vCPUs (AMD EPYC).", "r²SCAN relaxation of the glass in our DFT code, 6 runs (97 atoms): 87 to 364 s each on 16 vCPUs (AMD EPYC, Intel Xeon).", "levels of the glass in our DFT code, once with HSE06 and twice with dielectric-dependent PBE0, 6 runs (97 atoms): 186 to 723 s each on 16 vCPUs (AMD EPYC, Intel Xeon).", "melt and quench of the insulator on the channel with PET-MAD, 10 runs (218 atoms): 545 to 1,784 s each on 16 vCPUs (AMD EPYC, Intel Xeon).", "r²SCAN relaxation of the stack in our DFT code, 10 runs (218 atoms): 170 to 434 s each on 16 vCPUs (AMD EPYC, Intel Xeon)."]}